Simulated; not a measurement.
{"property": "migration barrier, by several methods", "host": "HfO2", "host_structure": "monoclinic", "defect": "interstitial Si", "charge": 4, "unpaired_electrons": 0, "definition": "The highest point of the lowest path that was found on which the guest can travel without end in at least one direction, counted from the defect's lowest form (a form is a relaxed local minimum), at a fixed charge and spin. As for diffusion in equilibrium, the path needn't pass through that form, though a guest that starts there has to get out of it first. The guest may take a host atom's site while that atom stays beside it (within 3.3 Å for the lowest form, unless the path has a lower one, and about 4.7 Å on the way, or 0.3 Å more in the larger cell). It leaves out the energy to form the defect, and any trapping at others. That path is r²SCAN's, for travel within the (1 0 0) plane. A rough first look in r²SCAN tried the charges +4, +2 and 0. This one was taken as the lowest of those over part of the gap. It needn't be the stable one at a given Fermi level.", "in_every_method": "The structures are r²SCAN's, in fixed supercells on the host's r²SCAN lattice, and the other methods' values are at those. A method shares the doubts of those that it builds on. There is no zero-point, thermal or spin–orbit term, and the two functionals have no added dispersion term. The values are for supercells with no spin polarisation, and a state with opposite moments on two parts of the defect can be lower. A charged cell has a uniform background, and no correction, which would nearly cancel in a barrier.", "check_against_measurements": "The only measured barriers of interstitials in oxides were of H, Li and He in TiO₂, SnO₂ and In₂O₃. The methods agreed far better with each other than with those. The search can miss a lower form or path, which no later method would mend, and a measured barrier can include trapping or be along a harder direction.", "methods": [{"method": "r²SCAN", "program": "dft", "how": "Plane-wave PAW DFT, on the host's r²SCAN lattice, with the supercell fixed and all atoms free. Forms were relaxed from many starts and joined by climbing-image elastic bands, in r²SCAN at 420 eV, in 96 sites with one mean-value k-point. The search then went on from its low forms and hops in 240 sites with the Γ point. In all it took 194 relaxations and 166 bands in r²SCAN. r²SCAN's barrier is from single points on the deciding structures, at 520 eV with one mean-value k-point. Those runs were made earlier, and aren't among the times below.", "known_error": "It missed 5 measured barriers in oxides by 0.42 eV on average (at worst 1.16 too low).", "barrier_eV": 2.44}, {"method": "HSE06", "program": "dft", "how": "r²SCAN's value, plus the change from r²SCAN to HSE06 in self-consistent single points, in 96 sites at 520 eV with one mean-value k-point.", "known_error": "It missed 5 measured barriers in oxides by 0.44 eV on average (at worst 1.17 too low).", "barrier_eV": 2.54}, {"method": "RPA+ on r²SCAN's orbitals", "program": "dft", "how": "r²SCAN's value, plus the change from r²SCAN to exact exchange with random-phase correlation and a local short-range correction, evaluated once on r²SCAN's orbitals. That is for the whole cell of 96 sites at 500 eV, without the cores' correlation, at the one k-point (½, ½, 0).", "known_error": "It missed 5 measured barriers in oxides by 0.47 eV on average (at worst 1.16 too low). Another k-point moved its change by up to 0.24 eV in a test with a small gap, and by 0.03 or less in four others.", "barrier_eV": 2.56, "each_run_with_its_scf": ["56.1 minutes on 60 vCPUs, with 39 GiB", "30.0 minutes on 60 vCPUs, with 38 GiB"]}, {"method": "RPA+ on HSE06's orbitals", "program": "dft", "how": "HSE06's value, plus the change from HSE06 to exact exchange with random-phase correlation and a local short-range correction, evaluated once on HSE06's orbitals. That is for the whole cell of 96 sites at 500 eV, without the cores' correlation, at the one k-point (½, ½, 0).", "known_error": "It missed 5 measured barriers in oxides by 0.47 eV on average (at worst 1.16 too low). Other k-points moved its change by up to 0.05 eV in five hops in Si and Ge.", "barrier_eV": 2.58, "each_run_with_its_scf": ["68.4 minutes on 60 vCPUs, with 62 GiB", "39.0 minutes on 60 vCPUs, with 62 GiB"]}, {"method": "CCSD(T) embedded in RPA+", "program": "dft", "how": "The value in RPA+ on HSE06's orbitals, plus the change when coupled cluster with singles, doubles and perturbative triples replaces it for 48 electrons on and around 1 Si and 6 O, in the same cell and at the same k-point. It keeps about 8 to 11 virtual natural orbitals for each occupied one, with an MP2 correction for more. The rest of the crystal stays in RPA+.", "known_error": "It missed 5 measured barriers in oxides by 0.46 eV on average (at worst 1.13 too low). A larger region or more virtual orbitals moved it by up to 0.03 eV in five simple closed-shell hops.", "barrier_eV": 2.62, "each_run_with_its_scf_and_rpa": ["132.1 minutes on 60 vCPUs, with 62 GiB", "177.9 minutes on 60 vCPUs, with 62 GiB"]}], "warnings_in_those_runs": {"correlation_precision": "With these settings, the correlated method runs partly below double precision."}, "structures": {"about": "r²SCAN's places in the smaller cell, in Å, of the atoms near the change, at the minimum and then at the saddle, where like atoms are paired by nearness. The saddle needn't lie beside the minimum, so the arrows needn't show a single hop, and an atom's periodic image may be nearer to the guest than the place that is shown. A star marks CCSD(T)'s region.", "unit_cell_ang": [[5.114, 0.0, 0.0], [0.0, 5.182, 0.0], [-0.871, 0.0, 5.223]], "supercell_ang": [[-1.741, 0.0, 10.446], [9.357, 0.0, 5.223], [-0.871, 10.363, 5.223]], "atoms": ["Si* 0.00 0.00 0.00 → -0.18 0.98 0.21", "O* 0.41 0.53 1.61 → 0.45 0.39 1.55", "O* 0.79 1.33 -0.69 → 0.81 1.61 -0.89", "O* -1.57 0.69 0.05 → -1.79 0.88 0.11", "O* 0.19 -0.85 -1.48 → 0.09 -0.73 -1.28", "O* -0.18 -1.60 0.74 → -0.32 -2.11 1.01", "O* -0.16 3.20 0.85 → -0.24 2.74 0.88", "Hf -0.95 2.66 -1.07 → -1.07 2.83 -1.30", "Hf -1.71 -0.55 1.87 → -1.56 -0.70 1.79", "Hf 1.63 2.25 1.17 → 1.80 2.33 1.22", "Hf 2.27 0.00 -1.61 → 2.07 -0.08 -1.51", "O 2.61 -1.43 -0.08 → 2.61 -1.48 -0.03", "O -2.63 -1.55 0.06 → -2.60 -1.49 0.04", "Hf -1.04 -2.69 -1.01 → -0.94 -2.59 -0.96", "O -1.58 1.16 -2.45 → -1.61 1.21 -2.49", "O 3.15 1.06 0.11 → 3.07 1.04 0.14"]}, "run_times": ["r²SCAN single point, in the DFT code, 2 runs (97 atoms): 16 to 17 s each on 16 vCPUs (AMD EPYC).", "HSE06 single point, in the DFT code, 2 runs (97 atoms): 80 to 85 s each on 16 vCPUs (AMD EPYC).", "RPA+ single point on r²SCAN's orbitals, in the DFT code, 2 runs (97 atoms): 1,799 to 3,369 s each on 60 vCPUs (AMD EPYC, Intel Xeon).", "RPA+ single point on HSE06's orbitals, in the DFT code, 2 runs (97 atoms): 2,337 to 4,104 s each on 60 vCPUs (AMD EPYC, Intel Xeon).", "CCSD(T) within RPA+ single point on HSE06's orbitals, in the DFT code, 2 runs (97 atoms): 7,926 to 10,675 s each on 60 vCPUs (Intel Xeon)."]}